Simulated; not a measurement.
{"formula": "Mg3Pd2Cu", "space_group": "Cmmm", "property": "Bader charges", "method": {"name": "r²SCAN, with Bader's analysis of the density", "program": "our DFT code", "known_error": "In our tests on over 100 crystals, our DFT code's and VASP's mean charges of an element differed by 0.01 e in the median, and by about 0.3 e at most, in perchlorates, where our DFT code's match a calculation with all the electrons."}, "notes": ["A Bader charge is not an oxidation state: in a salt it's usually smaller, and in an alloy it also counts how the atoms share the space.", "Our own script averages the atoms' charges, and gives any maximum of the density on a bond between two like atoms of a non-metal or metalloid to those atoms.", "Electrons between the atoms, as in an electride, count as an atom's unless the density has a maximum there."], "structure": {"cell": {"a": 4.488, "b": 13.476, "c": 3.094}, "sites": [["Mg", "2a", 0, 0, 0], ["Mg", "4i", 0, 0.3329, 0], ["Pd", "4j", 0, 0.1647, 0.5], ["Cu", "2c", 0.5, 0, 0.5]], "relaxed_in": "r²SCAN", "starting_structure": "a calculated one from the Alexandria database"}, "values": {"mean_charges_e": {"Mg": 1.57, "Pd": -1.75, "Cu": -1.23}, "mean_basin_volumes_Å3": {"Mg": 5.6, "Pd": 27.0, "Cu": 22.7}}, "ground_state": {"method": "r²SCAN", "program": "our DFT code", "energy_above_hull_meV_per_atom": 25, "magnetic_order": "none"}, "run_times": {"this_property": ["Our DFT code, r²SCAN single point with Bader charges (6 atoms, 936 k-points): 20 s on 4 vCPUs (AMD EPYC)."]}}